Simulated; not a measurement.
{"formula": "Pd2NbIn", "space_group": "P4/mmm", "property": "orbital make-up of the electronic states", "method": {"name": "r²SCAN, with Löwdin's projections of the states", "program": "our DFT code", "known_error": "In our tests on 61 crystals, our DFT code and VASP agreed within 0.05 eV on a centre and 1 point on a share nine times in ten, but another choice of orbitals often changes a share by 10 to 60% of itself, and typically moves a centre by 0.1 eV, or by 0.3 for an early metal's d and 0.7 for a metal's p."}, "notes": ["Our DFT code projects the states on free atoms' orbitals, made orthogonal by Löwdin's method, and our own script averages over energy, so counts and shares are approximate.", "A shell's centre is the mean energy of the middle 80% of its filled states, over all its element's atoms, and its marks are the means around their 10% and 90% points. Its count includes its share of the bonds, so a formally empty shell has one too.", "Energies are from the Fermi level, and states are counted down to −12 eV, or −17 for Nb 4d, In 5s and In 5p. A shell may have gaps between its marks, so its centre is a mean and needn't be a level. Weight in a distant band can pull a mark far out, and the centre too.", "Densities of states are of both spins, and are converged to about 5%, except beside narrow peaks and in dips. Those at the Fermi level are averaged over about 0.1 eV, so beside a steep edge they take in its tail.", "The rest of the states lies in shells that aren't named, such as most elements' outer s, or in no orbital, as between the atoms. Most metals' empty p shells aren't projected on, so their neighbours' counts and shares take in part of that weight.", "These states are calculated without spin–orbit coupling, which would split In 5p."], "structure": {"cell": {"a": 2.952, "c": 7.698}, "sites": [["Pd", "2g", 0, 0, 0.2486], ["Nb", "1c", 0.5, 0.5, 0], ["In", "1d", 0.5, 0.5, 0.5]], "relaxed_in": "r²SCAN", "starting_structure": "a calculated one from the Alexandria database"}, "values": {"filled_shells": {"Pd 4d": {"electrons_per_atom": 9.2, "centre_eV": -3.66, "lower_mark_eV": -5.0, "upper_mark_eV": -2.1}, "Nb 4d": {"electrons_per_atom": 4.1, "centre_eV": -2.25, "lower_mark_eV": -4.8, "upper_mark_eV": -0.3}, "In 5s": {"electrons_per_atom": 1.0, "centre_eV": -6.69, "lower_mark_eV": -9.7, "upper_mark_eV": -1.9}, "In 5p": {"electrons_per_atom": 2.2, "centre_eV": -4.14, "lower_mark_eV": -8.1, "upper_mark_eV": -0.9}}, "states_at_the_fermi_level_per_eV_per_atom": 0.65, "mean_states_per_eV_per_atom_in_ranges_from_the_fermi_level": {"−1.5 to 0 eV": 0.62, "−0.3 to 0 eV": 0.58, "0 to 0.3 eV": 0.7, "0 to 1.5 eV": 0.57}, "shares_at_the_fermi_level_percent": {"Nb 4d": 50, "Pd 4d": 24, "In 5p": 15, "In 5s": 3, "the rest": 9}, "states_at_the_fermi_level_per_eV_per_atom_of_its_element": {"Pd 4d": 0.32, "Nb 4d": 1.29, "In 5s": 0.07, "In 5p": 0.38}}, "ground_state": {"method": "r²SCAN", "program": "our DFT code", "energy_above_hull_meV_per_atom": 74, "magnetic_order": "none"}, "notes_on_the_results": {"notes": ["Within 1.5 eV of the Fermi level the density of states, per eV and atom and averaged over about 0.1 eV, is highest (0.74) at +0.25 eV. Within 1.5 eV of the Fermi level it is lowest (0.38) at the upper end of that range."]}, "run_times": {"this_property": ["Our DFT code, r²SCAN single point with density of states (4 atoms, 720 k-points, 4,356-point k-mesh for the density of states): 22 s on 4 vCPUs (Intel Xeon)."]}}